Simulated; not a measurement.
{"formula": "Zr2GaC", "space_group": "R3m", "property": "orbital make-up of the electronic states", "method": {"name": "r²SCAN, with Löwdin's projections of the states", "program": "our DFT code", "known_error": "In our tests on 61 crystals, our DFT code and VASP agreed within 0.05 eV on a centre and 1 point on a share nine times in ten, but another choice of orbitals often changes a share by 10 to 60% of itself, and typically moves a centre by 0.1 eV, or by 0.3 for an early metal's d and 0.7 for a metal's p."}, "notes": ["Our DFT code projects the states on free atoms' orbitals, made orthogonal by Löwdin's method, and our own script averages over energy, so counts and shares are approximate.", "A shell's centre is the mean energy of the middle 80% of its filled states, over all its element's atoms, and its marks are the means around their 10% and 90% points. Its count includes its share of the bonds, so a formally empty shell has one too.", "Energies are from the Fermi level, and states are counted down to −17 eV. A shell may have gaps between its marks, so its centre is a mean and needn't be a level. Weight in a distant band can pull a mark far out, and the centre too.", "Densities of states are of both spins, and are converged to about 5%, except beside narrow peaks and in dips. Those at the Fermi level are averaged over about 0.1 eV, so beside a steep edge they take in its tail.", "The rest of the states lies in shells that aren't named, such as most elements' outer s, or in no orbital, as between the atoms. Most metals' empty p shells aren't projected on, so their neighbours' counts and shares take in part of that weight."], "caution": "The crystal's structure or ground state is in some doubt; see the notes after the results.", "structure": {"cell": {"a": 3.317, "c": 21.455}, "sites": [["Zr", "3a", 0, 0, 0], ["Zr", "3a", 0, 0, 0.2152], ["Ga", "3a", 0, 0, 0.441], ["C", "3a", 0, 0, 0.6091]], "relaxed_in": "r²SCAN", "starting_structure": "a calculated one from the Alexandria database"}, "values": {"filled_shells": {"Zr 4d": {"electrons_per_atom": 2.9, "centre_eV": -2.35, "lower_mark_eV": null, "upper_mark_eV": -0.4}, "Ga 4s": {"electrons_per_atom": 1.3, "centre_eV": -5.61, "lower_mark_eV": -7.6, "upper_mark_eV": -2.7}, "Ga 4p": {"electrons_per_atom": 2.2, "centre_eV": -1.8, "lower_mark_eV": null, "upper_mark_eV": -0.4}, "C 2p": {"electrons_per_atom": 3.2, "centre_eV": -3.1, "lower_mark_eV": -4.2, "upper_mark_eV": -2.1}}, "states_at_the_fermi_level_per_eV_per_atom": 0.28, "mean_states_per_eV_per_atom_in_ranges_from_the_fermi_level": {"−1.5 to 0 eV": 0.68, "−0.3 to 0 eV": 0.4, "0 to 0.3 eV": 0.25, "0 to 1.5 eV": 0.33}, "shares_at_the_fermi_level_percent": {"Zr 4d": 71, "Ga 4p": 18, "C 2p": 4, "Ga 4s": 2, "the rest": 5}, "states_at_the_fermi_level_per_eV_per_atom_of_its_element": {"Zr 4d": 0.41, "Ga 4s": 0.028, "Ga 4p": 0.2, "C 2p": 0.041}}, "ground_state": {"method": "r²SCAN", "program": "our DFT code", "energy_above_hull_meV_per_atom": 71, "magnetic_order": "none"}, "notes_on_the_results": {"notes": ["Part of Zr 4d lies far down, among the s bands, which pull its lower mark down to −7.0 eV, so that isn't given as a value.", "Part of Ga 4p lies far down, among the s bands, which pull its lower mark down to −5.9 eV, so that isn't given as a value.", "Within 1.5 eV of the Fermi level the density of states, per eV and atom and averaged over about 0.1 eV, is highest (1.02) at −0.50 eV. It stays above half of that from −0.68 to −0.28 eV. Within 1.5 eV of the Fermi level it is lowest (0.24) at +0.15 eV.", "The remaining notes are on the crystal's structure and ground state.", "Another structure of this formula, one built by analogy in space group P6_3/mmc, lies 33 meV per atom below the crystal."]}, "run_times": {"this_property": ["Our DFT code, r²SCAN single point with density of states (4 atoms, 12×12×12 k-mesh, 23×23×23 k-mesh for the density of states): 25 s on 16 vCPUs (AMD EPYC)."]}}